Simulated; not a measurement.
{"formula": "Y4Bi2AsSe", "space_group": "P2/m", "property": "electric field gradients and quadrupole couplings", "method": {"name": "r²SCAN+rVV10", "program": "dft", "known_error": "In our tests on 74 crystals, 83 quadrupole couplings of various elements lay typically 10% from the measured ones, and within 25% four times in five, though small ones can be far off."}, "notes": ["The gradients are for atoms at rest. Vzz is the tensor's principal value of largest size. A coupling is the size of eQVzz/h, for the isotope's tabulated quadrupole moment Q (Stone, IAEA, INDC(NDS)-0833, 2021, and for Bi arXiv:2503.19488). A site's number counts its element's sites in the structure's order. The gradients are calculated with harder PAW data than usual, which can change the gradients at elements other than Bi by about a tenth.", "Spin–orbit coupling is left out, which can move the gradients at and beside Bi. In our tests it moved some heavy elements' by next to nothing, and Bi's in Bi₂Se₃ by over half."], "caution": "Some of these results are doubtful; see the notes after them.", "structure": {"cell": {"a": 7.374, "b": 4.256, "c": 7.417, "beta": 109.38}, "sites": [["Y", "2m", 0.2386, 0, 0.73], ["Y", "2n", 0.2499, 0.5, 0.2669], ["Bi", "1a", 0, 0, 0], ["Bi", "1e", 0.5, 0.5, 0], ["As", "1f", 0, 0.5, 0.5], ["Se", "1g", 0.5, 0, 0.5]], "relaxed_in": "r²SCAN+rVV10", "starting_structure": "a calculated one from the Alexandria database"}, "values": {"sites": {"Y1": {"Vzz_1e21_V_per_m2": 2.74, "asymmetry": 0.05}, "Y2": {"Vzz_1e21_V_per_m2": -2.67, "asymmetry": 0.18}, "Bi1": {"Vzz_1e21_V_per_m2": 3.67, "asymmetry": 0.09, "Vzz_axis": "at 45° to its shortest bond (to Y)", "isotope": "209Bi", "quadrupole_coupling_size_MHz": 37.5, "highest_NQR_line_MHz": 6.24}, "Bi2": {"Vzz_1e21_V_per_m2": 5.7, "asymmetry": 0.1, "Vzz_axis": "along c", "isotope": "209Bi", "quadrupole_coupling_size_MHz": 58.2, "highest_NQR_line_MHz": 9.68}, "As": {"Vzz_1e21_V_per_m2": -1.94, "asymmetry": 0.61, "isotope": "75As", "quadrupole_coupling_size_MHz": 14.6, "highest_NQR_line_MHz": 7.74}, "Se": {"Vzz_1e21_V_per_m2": -2.92, "asymmetry": 0.49}}}, "ground_state": {"method": "r²SCAN+rVV10", "program": "dft", "energy_above_hull_meV_per_atom": 42, "magnetic_order": "none"}, "notes_on_the_results": {"notes": ["At Bi1, a coarser mesh of k-points changes the gradient by 5%.", "By Löwdin's projections, Bi1's p orbital along the axis of Vzz holds 1.32 electrons, and the two across it 1.31 each on average; Bi2's p orbital along the axis of Vzz holds 1.33 electrons, and the two across it 1.32 each on average. These counts move charge from anions to cations, so they compare only between sites with like neighbours, and to about 0.03 electron. In our tests an imbalance of under 0.2 electron followed the gradient poorly.", "At Y1, Y2, As and Se, a coarser mesh of k-points may change the gradient by up to a quarter, or by 0.04 × 10²¹ V/m² where it is small."]}, "run_times": {"this_property": ["r²SCAN+rVV10 single point with electric field gradients, 2 runs (8 atoms, 800 eV cutoff): 48 s (864 k-points) and 1.9 min (1,760 k-points) on 16 vCPUs (AMD EPYC).", "r²SCAN+rVV10 single point (8 atoms, 384 k-points): 17 s on 16 vCPUs (AMD EPYC).", "Together these used 47 vCPU-minutes."]}}